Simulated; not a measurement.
{"formula": "KGaP2O7", "space_group": "P2_1/c", "property": "spin–orbit splittings at the band edges", "method": {"name": "r²SCAN with spin–orbit coupling", "program": "dft", "known_error": "In our tests on 11 semiconductors with no atom heavier than tellurium, r²SCAN's split-off energies were typically 5% under the measured ones (in Carrier and Wei, arXiv:cond-mat/0403409), while its gaps are usually too narrow, and its spin splittings have had only one test against measurement (Sakano et al., arXiv:1205.3005)."}, "notes": ["The bands, and so the gap, were made self-consistent with spin–orbit coupling, with no atom moved.", "The crystal has an inversion, which with time reversal keeps every level twofold, so no band's spins are split.", "Coordinates of k are in the reciprocal axes of the conventional cell.", "The remaining notes are on the crystal's structure and ground state.", "The gap in r²SCAN is typically 20 to 30% too narrow, by our tests."], "structure": {"cell": {"a": 7.328, "b": 9.856, "c": 8.182, "beta": 106.81}, "sites": [["K", "4e", 0.1753, 0.1788, 0.0544], ["Ga", "4e", 0.2368, 0.5999, 0.2608], ["P", "4e", 0.1311, 0.5966, 0.8316], ["P", "4e", 0.4408, 0.6358, 0.6915], ["O", "4e", 0.0055, 0.5058, 0.2785], ["O", "4e", 0.0811, 0.737, 0.7533], ["O", "4e", 0.1424, 0.592, 0.0163], ["O", "4e", 0.3196, 0.6049, 0.5122], ["O", "4e", 0.3386, 0.5573, 0.8149], ["O", "4e", 0.3586, 0.0781, 0.7652], ["O", "4e", 0.4526, 0.7148, 0.2434]], "relaxed_in": "r²SCAN", "starting_structure": "a calculated one from the Materials Project"}, "values": {"r²SCAN_gap_without_the_coupling_eV": 5.49, "r²SCAN_gap_with_the_coupling_eV": 5.49, "valence_top_at": "zone-boundary point k = (0.5, 0, 0)", "conduction_bottom_at": "Γ", "valence_spin_splitting_meV": 0, "valence_spin_splitting_coefficient_α_eV_Å": 0, "conduction_spin_splitting_meV": 0, "conduction_spin_splitting_coefficient_α_eV_Å": 0}, "ground_state": {"method": "r²SCAN", "program": "dft", "energy_above_hull_meV_per_atom": 0, "magnetic_order": "none"}, "notes_on_the_results": {"notes": ["Without the coupling, neither edge is a threefold level that lies clear of the other bands, so no split-off energy is given."]}, "run_times": {"this_property": ["r²SCAN+SOC single point with band energies (44 atoms, 20 k-points, with a search for the band edges over many further k-points): 45 s on 16 vCPUs (AMD EPYC)."]}}